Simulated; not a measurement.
{"formula": "Ca3BiRu4O14", "space_group": "R-3m", "property": "relaxed structure and formation energy", "method": {"name": "r²SCAN", "program": "dft", "known_error": "On oxides and halides in our tests, it missed measured formation enthalpies by 0.07 eV per atom and volumes by 1% on average. Its competing phases and elements may have used any of our builds. Put on one zero, their energies agreed within 0.13 meV per atom in nine of ten, but about one magnetic run in fifty ended in another state."}, "notes": ["A learned potential took the relaxation's first steps, and DFT finished it. No distortion of lower symmetry was looked for, except any that an order of spins or orbitals brings, so the crystal may be unstable against one.", "The values with spin–orbit coupling rest on a further run, with no atom moved and the spins started along c. All the others leave it out. In our tests on four compounds of Pb, formation energies lay 0.12 eV per atom below measured enthalpies on average without the coupling, and 0.03 below with it.", "The hull is built from a list of measured and predicted phases of these elements, in the same method. Most of those were relaxed by a learned potential and then loosely by DFT, which in a few left the potential's cell as it was.", "In our tests the cohesive energies of 22 transition metals missed by 0.4 eV per atom on average, and a compound carries its elements' errors in proportion.", "Without spin–orbit coupling, which lowers free atoms of Tl, Pb, Bi and Po, the cohesive energy is too high.", "A label such as Ru1 counts that element's sites, in the structure's order.", "The formation energy is relative to fcc Ca, rhombohedral Bi, hcp Ru and O₂ molecules.", "Our list of phases has no other structure of this formula, so none was compared.", "Its gap is called direct or indirect in the zone of the magnetic cell, which is twice as large as the crystal's primitive cell and folds its bands.", "With spin–orbit coupling a gap in r²SCAN is usually too narrow, so it needn't be nearer the real one than the gap without.", "The magnetic orders were compared without spin–orbit coupling, which is strong on Ru, and can change which is lowest.", "r²SCAN can choose the wrong magnetic order, or give one to a crystal that really has none."], "caution": "Some of these results are doubtful; see the notes after them.", "structure": {"cell": {"a": 7.201, "c": 17.653}, "sites": [["Ca", "9d", 0.5, 0, 0.5], ["Bi", "3a", 0, 0, 0], ["Ru", "3b", 0, 0, 0.5], ["Ru", "9e", 0.5, 0, 0], ["O", "6c", 0, 0, 0.1225], ["O", "18h", 0.1314, 0.8686, 0.4403], ["O", "18h", 0.1372, 0.8628, 0.6888]], "relaxed_in": "r²SCAN", "before_relaxation": {"source": "a guess, made by putting other elements into another crystal's structure, and relaxing or resizing it with learned potentials", "space_group": "R-3m", "cell": {"a": 7.183, "c": 17.589}, "sites": [["Ca", "9d", 0.5, 0, 0.5], ["Bi", "3a", 0, 0, 0], ["Ru", "3b", 0, 0, 0.5], ["Ru", "9e", 0.5, 0, 0], ["O", "6c", 0, 0, 0.1234], ["O", "18h", 0.1306, 0.8694, 0.4395], ["O", "18h", 0.1355, 0.8645, 0.6887]]}}, "values": {"formation_energy_eV_per_atom": -1.84, "energy_above_hull_meV_per_atom": 0, "cohesive_energy_eV_per_atom": 5.18, "band_gap_eV": 0.1, "gap_is_direct": true, "least_direct_gap_eV": 0.1, "density_g_per_cm3": 6.02, "volume_Å3_per_atom": 12.01, "magnetic_order": "antiferromagnetic", "kind_of_order_is_decided_in_this_method": true, "net_moment_μB_per_formula_unit": 0.0, "formation_energy_with_spin_orbit_eV_per_atom": -1.819, "band_gap_with_spin_orbit_eV": 0.0, "dimensions_of_bonding": 3, "is_polar": false, "nearest_neighbours_Å": {"Ru–O": 1.94, "Bi–O": 2.16, "Ca–O": 2.22}, "neighbours": {"Ca": "8 O (2 at 2.22, 4 at 2.56 and 2 at 2.58 Å, the nearest two 180° apart)", "Bi": "8 O (2 at 2.16 and 6 at 2.48 Å, the nearest two 180° apart)", "Ru1 and Ru2": "6 O at 1.94 to 1.96 Å [RuO₆ octahedron, angles 82 to 98°]", "O1": "1 Bi at 2.16 Å and 3 Ca at 2.22 Å", "O2": "2 Ru at 1.94 and 1.95 Å (136° apart) and 2 Ca at 2.56 Å", "O3": "2 Ru at 1.96 Å (133° apart), 1 Bi at 2.48 Å and 1 Ca at 2.58 Å"}, "shortest_distances_of_other_pairs_Å": {"Ca–Ca": 3.6, "Ca–Ru": 3.6, "Bi–Ru": 3.6, "Ru–Ru": 3.6, "Ca–Bi": 3.6}, "lowest_mixture_of_other_formulas": [{"formula": "Ca2Ru2O7", "space_group": "Ima2", "share_of_atoms": 0.667, "formation_energy_eV_per_atom": -1.983, "structure_is_by_analogy": true}, {"formula": "CaBi3Ru4O14", "space_group": "C2", "share_of_atoms": 0.333, "formation_energy_eV_per_atom": -1.451, "structure_is_by_analogy": true}], "energy_above_that_mixture_meV_per_atom": -34}, "notes_on_the_results": {"notes": ["Through its 8 O, Ca shares edges with 4 Ca, 2 Bi and 6 Ru. Through its 8 O, Bi shares edges with 6 Ca and 6 Ru. Through its 6 O, Ru1 shares edges with 6 Ca, and corners with 6 Ru (Ru–O–Ru 136°). Through its 6 O, Ru2 shares edges with 4 Ca and 2 Bi, and corners with 6 Ru (Ru–O–Ru 133 to 136°).", "The relaxed crystal is itself among the listed phases, one built by analogy with a form of Sm₃BiRu₄O₁₄.", "In its magnetic order, a distortion shifts atoms by up to 0.05 Å, which is averaged out in the structure that is given. Before that averaging, Ru1 has 6 O (2 at 1.93, 2 at 1.94 and 2 at 1.98 Å); Ru2 has 6 O at 1.92 to 1.98 Å.", "With spin–orbit coupling any gap is at most 0.05 eV.", "Without a U, the gap in r²SCAN of a compound with moments on an open d shell can be several times too narrow."]}, "run_times": {"relaxation_and_ground_state": ["The learned potential PET-MAD, first guess at the structure, which DFT may not use (22 atoms): 15 s on 4 vCPUs (AMD EPYC).", "r²SCAN single point, 2 runs (22 atoms): 14 s (5×5×5 k-mesh, light settings) and 17 s (50 k-points, spin-polarised) on 4 vCPUs (AMD EPYC).", "r²SCAN single point, 13 runs (spin-polarised): from 7 s (22 atoms, 5×5×5 k-mesh, light settings) to 49 s (44 atoms, 72 k-points) on 16 vCPUs (AMD EPYC), summing to 5.0 min.", "r²SCAN relaxation, 5 runs (spin-polarised): from 27 s (22 atoms, 196 k-points, 7 steps) to 3.5 min (44 atoms, 72 k-points, 8 steps) on 16 vCPUs (AMD EPYC), summing to 10 min.", "r²SCAN single point with band energies, 3 runs (44 atoms, spin-polarised): from 30 s (24 k-points, bands at 12 k-points) to 2.5 min (72 k-points, bands at 95 k-points) on 16 vCPUs (AMD EPYC), summing to 4.6 min.", "r²SCAN+SOC single point with band energies (44 atoms, 24 k-points, bands at 12 k-points): 79 s on 16 vCPUs (AMD EPYC).", "Together these used 5.7 vCPU-hours."]}}